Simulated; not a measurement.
{"formula": "Ba2Fe(HP2O7)(P2O7)", "space_group": "P1", "property": "relaxed structure and formation energy", "method": {"name": "r²SCAN+U (U = 2.5 eV on Fe)", "program": "dft", "known_error": "On oxides and halides with a U in our tests, it missed measured formation enthalpies by 0.03 eV per atom and volumes by 1% on average. Its competing phases and elements may have used any of our builds. Put on one zero, their energies agreed within 0.13 meV per atom in nine of ten, but about one magnetic run in fifty ended in another state."}, "notes": ["A learned potential took the relaxation's first steps, and DFT finished it. No distortion of lower symmetry was looked for, except any that an order of spins or orbitals brings, so the crystal may be unstable against one.", "The hull is built from a list of measured and predicted phases of these elements, in the same method. Most of those were relaxed by a learned potential and then loosely by DFT, which in a few left the potential's cell as it was.", "The energies of the metals with a U, and of O₂, F₂ and Cl₂, each have a shift that is fitted to measured formation enthalpies.", "A label such as Ba1 counts that element's sites, in the structure's order.", "The formation energy is relative to bcc Ba, Fe's fitted energy, H₂ molecules, black P (measured enthalpies usually start from red P or else from white P, which lies higher) and O₂'s fitted energy.", "Our list of phases has no other structure of this formula, so none was compared.", "In our tests on oxides, the gap in r²SCAN with a U missed measured ones by 0.5 eV on average, and was about as often too wide as too narrow.", "r²SCAN+U can choose the wrong magnetic order, or give one to a crystal that really has none."], "caution": "Some of these results are doubtful; see the notes after them.", "values": {"formation_energy_eV_per_atom": -2.64, "energy_above_hull_meV_per_atom": 0, "band_gap_eV": 2.91, "gap_is_direct": false, "least_direct_gap_eV": 3.06, "density_g_per_cm3": 3.99, "volume_Å3_per_atom": 12.85, "magnetic_order": "ferromagnetic", "kind_of_order_is_decided_in_this_method": false, "net_moment_μB_per_formula_unit": 5.0, "dimensions_of_bonding": 3, "is_polar": true, "nearest_neighbours_Å": {"H–O": 1.03, "P–O": 1.5, "Fe–O": 1.99, "Ba–O": 2.68}, "neighbours": {"Ba1 and Ba2": "11 O at 2.68 to 3.56 Å [1 more O at 3.82 to 3.85 Å]", "Fe": "6 O at 1.99 to 2.05 Å [FeO₆ octahedron, angles 86 to 93°]", "H": "1 O at 1.03 Å, facing 1 O at 1.52 Å (O–H···O 174°)", "P1, P2, P3 and P4": "4 O at 1.50 to 1.63 Å", "O1": "1 H at 1.03 Å, 1 P at 1.56 Å and 1 Ba at 2.76 Å", "O2 and O13": "1 P at 1.52 Å, 1 Fe at 1.99 to 2.02 Å (P–O–Fe 131 to 132°) and 1 Ba at 3.18 to 3.19 Å", "O3 and O12": "1 P at 1.53 Å, 1 Fe at 1.99 to 2.01 Å (P–O–Fe 130 to 132°) and 1 Ba at 2.78 to 2.84 Å", "O4 and O11": "1 P at 1.52 to 1.54 Å, 1 Fe at 2.00 to 2.05 Å (P–O–Fe 127°) and 2 Ba (1 at 3.09 to 3.12 and 1 at 3.47 to 3.50 Å)", "O5 and O10": "1 P at 1.50 to 1.51 Å and 2 Ba at 2.73 to 2.79 Å", "O6 and O9": "1 P at 1.51 Å and 3 Ba (2 at 2.68 to 2.85 and 1 at 3.20 to 3.29 Å)", "O7 and O8": "2 P at 1.60 to 1.63 Å (134 to 137° apart)", "O14": "1 P at 1.51 Å and 1 Ba at 2.69 Å"}, "shortest_distances_of_other_pairs_Å": {"Ba–P": 3.41}, "lowest_mixture_of_other_formulas": [{"formula": "BaFeH2P3O11", "space_group": "P1", "share_of_atoms": 0.327, "formation_energy_eV_per_atom": -2.368, "structure_is_from": "the Materials Project"}, {"formula": "Ba2Fe3HP6O22", "space_group": "P-1", "share_of_atoms": 0.309, "formation_energy_eV_per_atom": -2.499, "structure_is_from": "the Materials Project"}, {"formula": "Ba2P2O7", "space_group": "Pnma", "share_of_atoms": 0.2, "formation_energy_eV_per_atom": -3.112, "structure_is_from": "the Materials Project"}, {"formula": "BaP2O6", "space_group": "P2_1/c", "share_of_atoms": 0.164, "formation_energy_eV_per_atom": -2.836, "structure_is_from": "the Materials Project"}], "energy_above_that_mixture_meV_per_atom": -6}, "structure": {"cell": {"a": 4.843, "b": 7.591, "c": 8.648, "alpha": 108.15, "beta": 97.32, "gamma": 105.78}, "sites": [["Ba", "1a", 0, 0, 0], ["Ba", "1a", 0.2981, 0.9473, 0.4812], ["Fe", "1a", 0.1435, 0.4686, 0.7335], ["H", "1a", 0.1795, 0.4936, 0.2275], ["P", "1a", 0.5316, 0.6401, 0.1096], ["P", "1a", 0.599, 0.283, 0.8776], ["P", "1a", 0.6937, 0.6537, 0.5942], ["P", "1a", 0.7669, 0.2935, 0.3585], ["O", "1a", 0.3137, 0.6248, 0.2269], ["O", "1a", 0.3702, 0.6024, 0.6014], ["O", "1a", 0.4083, 0.3064, 0.7353], ["O", "1a", 0.4058, 0.6762, 0.9562], ["O", "1a", 0.4704, 0.1371, 0.2709], ["O", "1a", 0.4876, 0.0778, 0.8786], ["O", "1a", 0.5587, 0.4248, 0.05], ["O", "1a", 0.7249, 0.5082, 0.4232], ["O", "1a", 0.8043, 0.8583, 0.5908], ["O", "1a", 0.8211, 0.7954, 0.2052], ["O", "1a", 0.8873, 0.2615, 0.5181], ["O", "1a", 0.8855, 0.634, 0.739], ["O", "1a", 0.9239, 0.3408, 0.8756], ["O", "1a", 0.9796, 0.3128, 0.2463]], "relaxed_in": "r²SCAN+U (U = 2.5 eV on Fe)", "before_relaxation": {"source": "a calculated one from the Alexandria database", "space_group": "P1", "cell": {"a": 4.905, "b": 7.737, "c": 8.786, "alpha": 108.32, "beta": 96.89, "gamma": 106.36}, "sites": [["Ba", "1a", 0, 0, 0], ["Ba", "1a", 0.3058, 0.9418, 0.4768], ["Fe", "1a", 0.1477, 0.4661, 0.7314], ["H", "1a", 0.1813, 0.4888, 0.2255], ["P", "1a", 0.5344, 0.6354, 0.1055], ["P", "1a", 0.5966, 0.2801, 0.8734], ["P", "1a", 0.7037, 0.6513, 0.5938], ["P", "1a", 0.7715, 0.2939, 0.358], ["O", "1a", 0.3185, 0.6195, 0.2233], ["O", "1a", 0.3823, 0.5986, 0.6034], ["O", "1a", 0.4023, 0.2995, 0.7326], ["O", "1a", 0.4088, 0.6701, 0.9534], ["O", "1a", 0.4755, 0.1369, 0.2716], ["O", "1a", 0.4884, 0.0781, 0.8785], ["O", "1a", 0.5613, 0.4224, 0.046], ["O", "1a", 0.7325, 0.5067, 0.4227], ["O", "1a", 0.811, 0.8532, 0.5874], ["O", "1a", 0.8233, 0.7917, 0.1996], ["O", "1a", 0.8912, 0.2622, 0.5157], ["O", "1a", 0.8986, 0.6348, 0.7367], ["O", "1a", 0.9192, 0.3379, 0.868], ["O", "1a", 0.9828, 0.3135, 0.2451]]}}, "notes_on_the_results": {"notes": ["Another state ties with parallel spins, which are shown by convention.", "The lowest orders that were compared lie within 1 meV per magnetic atom of each other, so in this method the crystal would order only below about 10 K, if at all, unless other pairs of spins couple more strongly.", "Through its 11 O, each Ba shares edges with 5 Ba, 1 Fe and 4 P, and corners with 2 Fe and 4 P. Through its 6 O, Fe shares edges with 2 Ba, and corners with 4 Ba and 6 P. Through their 4 O, P1 and P4 each share an edge with 1 Ba, and corners with 4 Ba, 1 Fe and 1 P (P–O–P 134 to 137°). Through their 4 O, P2 and P3 each share edges with 3 Ba, and corners with 2 Fe and 1 P (P–O–P 134 to 137°).", "The magnetic order is undecided, since the lowest states are too close to rank with confidence.", "The gap depends on the order: in r²SCAN+U and on the same k-points, another state, with opposed spins and no net moment, has a gap that is 0.05 eV wider.", "Occupations of the d shells' natural orbitals, out of 1 for each spin, with U = 2.5 eV on Fe: Fe, majority 1.00 × 2, 0.99 × 3 and minority 0.23, 0.22, 0.09 × 2, 0.06.", "The band gap runs from the top of the valence bands at the zone-boundary point k = (0, 0.5, −0.5) in the majority spin to the bottom of the conduction bands at the zone-boundary point k = (0.5, −0.5, 0.5) in the other. The least direct gap within one spin lies at the zone-boundary point k = (0, 0.5, 0). Here k is in the reciprocal axes of the conventional cell."]}, "run_times": {"relaxation_and_ground_state": ["The learned potential PET-OMat, first guess at the structure, which DFT may not use (22 atoms): 16 s on 4 vCPUs (AMD EPYC).", "r²SCAN+U single point, 16 runs (spin-polarised): from 17 s (22 atoms, 40 k-points, light settings) to 2.3 min (44 atoms, 80 k-points) on 16 vCPUs, summing to 11 min.", "r²SCAN+U single point (22 atoms, 40 k-points, light settings): 35 s on 4 vCPUs (Intel Xeon).", "r²SCAN+U relaxation (22 atoms, 40 k-points, spin-polarised, 8 steps): 62 s on 16 vCPUs (Intel Xeon).", "r²SCAN+U single point with band energies, 2 runs (22 atoms, 160 k-points, spin-polarised): 81 s (bands at 104 k-points) and 2.7 min (bands at 153 k-points) on 16 vCPUs (Intel Xeon).", "Together these used 4.2 vCPU-hours."]}}